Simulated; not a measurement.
{"formula": "Ti4SnSiC2", "space_group": "P-6m2", "property": "Mössbauer parameters", "of": {"nucleus": "119Sn"}, "method": {"name": "r²SCAN", "program": "dft", "known_error": "In our tests its isomer shifts missed 27 measured ones by 0.12 mm/s on average, and its splittings were typically a quarter off, and too large for tin(II)."}, "notes": ["The parameters are for atoms at rest. Velocities are for the γ ray of 23.87 keV. The splitting has the sign of eQVzz, for the excited level's tabulated quadrupole moment Q of −132 mb (Stone, IAEA, INDC(NDS)-0833, 2021).", "The isomer shift is against CaSnO₃ or SnO₂, from the density at the nucleus by a straight line that is fitted to the measured shifts of 27 sites. How well it ranks similar crystals hasn't been tested.", "Spin–orbit coupling is left out, which can move the gradients at and beside Sn. In our tests it moved some heavy elements' by next to nothing, and Bi's in Bi₂Se₃ by over half."], "structure": {"cell": {"a": 3.108, "c": 13.261}, "sites": [["Ti", "2g", 0, 0, 0.3491], ["Ti", "2h", "1/3", "2/3", 0.1764], ["Sn", "1a", 0, 0, 0], ["Si", "1d", "1/3", "2/3", 0.5], ["C", "2i", "2/3", "1/3", 0.261]], "relaxed_in": "r²SCAN", "starting_structure": "a calculated one from the Open Quantum Materials Database"}, "values": {"sites": {"Sn": {"isomer_shift_mm_per_s": 2.02, "quadrupole_splitting_mm_per_s": 2.41, "Vzz_1e21_V_per_m2": -29.1, "asymmetry": 0, "Vzz_axis": "along c"}}}, "ground_state": {"method": "r²SCAN", "program": "dft", "energy_above_hull_meV_per_atom": 48, "magnetic_order": "none"}, "notes_on_the_results": {"notes": ["By Löwdin's projections, Sn's valence shell holds 1.44 s and 2.94 p electrons, of which the p orbital along the axis of Vzz holds 1.26 electrons, and the two across it 0.84 each on average. These counts move charge from anions to cations, so they compare only between sites with like neighbours, and to about 0.03 electron. In our tests such counts followed large changes of a gradient, but not always those of about 10%. In a few test crystals an s electron was worth about +3.6 mm/s of shift, and a p electron −0.4."]}, "run_times": {"this_property": ["r²SCAN single point with electric field gradients (8 atoms, 4,732 k-points): 13 s on 16 vCPUs (AMD EPYC).", "r²SCAN single point with electric field gradients (8 atoms, 2,000 k-points): 25 s on 4 vCPUs (AMD EPYC).", "r²SCAN single point (8 atoms, 1,024 k-points): 21 s on 4 vCPUs (AMD EPYC).", "Together these used 6.5 vCPU-minutes."]}}